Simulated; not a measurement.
{"step": "SiCl4* → SiCl3* + Cl*", "covered_by": "F*, 24 in the cell, or 15.7 a nm²", "face": "TaSi₂(10-12)", "about": "Part of a network of reactions for the thermal atomic layer deposition of TaSi2 on itself. The slab was cut from the crystal at rev-vdW-DF2's lattice (a = 4.800, c = 6.586 Å), and is 7.6 Å thick, with its lowest 52% of atoms held and Si outermost. In rev-vdW-DF2 it had the lowest surface energy of 24 endings of 6 low-index faces that aren't polar, each in its smallest cell, at chemical potentials midway between those of the film's equilibria with its two neighbouring solids. In rev-vdW-DF2's tests of this slab with Cl, CO and an adatom, a finer k-mesh than the energies' moved an energy of adsorption by up to 0.009 eV (0.6%), a wider cell (where the site was the same) by 0.01 eV (0.7%), and more held layers by 0.06 eV (3.8%), where the percentages are of those energies' mean size.", "method": "Plane-wave PAW DFT in our DFT code. rev-vdW-DF2 made the structures and vibrations, from starts that learned potentials proposed, and r²SCAN+rVV10, optB88-vdW and RPBE are single points on those structures. optB88-vdW is close kin to rev-vdW-DF2, so their agreement shows little. RPBE has no dispersion, so it binds large fragments too weakly, to the slab and to each other. A star marks what is adsorbed. Energies are electronic, with no zero-point energy unless they say so. PET-MAD ran with D3 dispersion. The slab is Ta27Si60, with its lowest 45 atoms held, in a cell of 1.53 nm² by 27.5 Å, with a dipole correction. Its k-mesh is 2×2 shifted for structures and 3×3 shifted for energies, which are extrapolated from a Gaussian smearing of 0.2 eV. Each energy had a search for lower electronic states. rev-vdW-DF2's also tested for a magnet, and the other methods have spin only where it found one. In a bond or a structure the slab's atoms are marked (s) and the layer's (l), and z is from the slab's highest atom under the layer alone. Atoms count as bonded within 1.22 times the sum of their covalent radii plus 0.1 Å, and hollows of different stacking aren't told apart. Wavenumbers are with the slab held still, so by the reduced mass the stretch of a bond to one of its atoms is too low, by up to about half where that atom is much the lighter. The layer is held still too, so the stretch of a heavy atom's bond to one of its light atoms can be several times too low. The layer's copies are spectators, and whatever the equation names is added to them. Every structure has that same count, which stay whole on the slab but are arranged anew, and its energy is taken against the layer alone, as its own search arranged it, which needn't be the lowest way. What is added can squeeze the spectators into the rest of a small cell, which can cost more than on a wide face at this coverage. Only a metal atom that is added, bare or in a complex, may bond to spectators, and not if one of its ligands is their like. Any other bond to one counts as another species, and so as another step. Whether such a layer would form, or last at a process's temperature, isn't tested here. Each reactant and product is at its lowest found, in a cell of its own with the whole layer. But SiCl4* was sought by landing the free molecule, so a lower form may lie behind a barrier. A path may pass through such a form, and the values still count from the given one.", "the_layer_alone_in_rev-vdW-DF2": {"copies_by_their_bonds": {"F to 1 Si": 12, "F to 1 Si and 1 Ta": 11, "F to 2 Si": 1}, "it_rebuilds_the_face": "It moves atoms of the slab by up to about 1.8 Å."}, "search": "The learned potential PET-MAD began 18 scans and 40 guesses with the bonds half made, tried tops in 112 further arrangements of the spectators, and refined the lowest. Another search began from a low pose of SiCl4* that DFT had relaxed. DFT tried only the lowest few paths, and a lower one may exist. Moves between sites, of the spectators too, are taken to be faster than the step.", "known_errors": ["Against 15 barriers of small molecules on Ru, Rh, Ir and NiAl, derived from measurements (three are those of functionals that match molecular beams, one of them RPBE), the mean absolute error was 0.41 eV (46% of the mean size) in rev-vdW-DF2, 0.50 (55%) in r²SCAN+rVV10, 0.35 (39%) in optB88-vdW and 0.16 (18%) in RPBE. On average rev-vdW-DF2 put the 7 from the gas 0.56 eV (77%) too low, the 5 splittings on the surface 0.29 eV (31%) too low and the 3 recombinations 0.28 eV (22%) too high. In rev-vdW-DF2, 29 differences between them of over 0.2 eV (0.87 on average) were 58% off, and 86% had the right sign. So rev-vdW-DF2 missed our pass mark (0.2 eV and 25%, with differences under 50% off and 85% right in sign). RPBE met it. Trends between faces are barely tested. No measured case had a halogen, a precursor or a large ligand, or was on Mo or a silicide.", "That check is of clean faces. Among spectators only two values were checked, water's binding among O on Ru and CO's barrier to burning among O on Rh (with 0.44 of a layer, against the measured 0.5), and the mean absolute error was 0.18 eV (20% of the mean size) in rev-vdW-DF2, 0.33 (37%) in r²SCAN+rVV10, 0.18 (21%) in optB88-vdW and 0.27 (30%) in RPBE. These are too few for a pass.", "A lower arrangement may exist. A fragment that is no step's reactant has seldom had such a start.", "Of 161 random states and tops on covered faces, a search twice as long from another seed found one lower by over 0.1 eV for 29 (18%), by 1.12 eV at most, and only a higher one for 25. It found one for 1 of the 2 that had none.", "In 14 random cases with no spin in the narrower cells, VASP's r²SCAN+rVV10 gave the saddles' heights over their two ends within 0.008 eV of this program's on average (1.0% of their mean size), and 0.04 eV at worst."], "outcome": "The top is a saddle that was converged on DFT's forces, with a negative curvature along its mode. DFT relaxations from its two sides gave the structures before and after it. Those could stop at 0.05 eV/Å, so either may be a shelf and no true minimum.", "top_above_the_reactants_eV": {"covered": {"r²SCAN+rVV10": 2.09, "optB88-vdW": 2.02, "RPBE": 3.05}, "clean": {"rev-vdW-DF2": 0.49, "r²SCAN+rVV10": 0.58, "optB88-vdW": 0.54, "RPBE": 0.78}}, "top_above_the_free_molecule_eV": {"covered": {"optB88-vdW": 1.55, "RPBE": 3.19, "signs": "agree"}, "clean": {"rev-vdW-DF2": 0.08, "r²SCAN+rVV10": 0.16, "optB88-vdW": 0.02, "RPBE": 1.01}}, "rise_of_the_top_from_the_clean_face_eV": {"r²SCAN+rVV10": 1.61, "optB88-vdW": 1.53, "RPBE": 2.18, "signs": "agree"}, "rates": {"about": "By transition-state theory, at kT/h over the highest in free energy of the top and the two sides, with no tunnelling, diffusion or count of equivalent paths. Where two fragments meet, a constant is per site, and is to be multiplied by both coverages. The adsorbate's atoms vibrate harmonically on a rigid slab, with imaginary modes and those under 50 cm⁻¹ raised to that, which understates the entropy of what is loosely bound. They leave out the layer's own vibrations and the entropy of its arrangements. The products apart have no energy here, so no rise to them is counted.", "°C": [200, 300, 400], "forward": {"rev-vdW-DF2_zero_point_change_to_the_top_eV": -0.02, "rev-vdW-DF2_prefactor_over_the_top_at_300_°C_per_s": "5.7e+11", "log10_rate_constant_per_s": {"rev-vdW-DF2": [-10.1, -6.3, -3.6], "r²SCAN+rVV10": [-10.3, -6.5, -3.7], "optB88-vdW": [-9.6, -5.8, -3.2], "RPBE": [-20.6, -14.9, -10.9], "range": [11.0, 9.1, 7.7], "range_without_RPBE": [0.7, 0.7, 0.5]}}, "from_the_gas": {"about": "Of an ideal gas that is trapped at every collision, and then either leaves or takes this step, on 15 sites a nm². It assumes a free way to where the path begins, which may be a ready hole in the layer, so the real chance may be orders of magnitude lower.", "collisions_per_site_and_s_at_10_Pa": [6200.0, 5600.0, 5200.0], "log10_chance_per_collision_if_the_way_in_is_free": {"rev-vdW-DF2": [-23.2, -19.7, -17.2], "r²SCAN+rVV10": [-23.2, -19.7, -17.2], "optB88-vdW": [-20.9, -17.8, -15.6], "RPBE": [-38.3, -32.2, -27.9], "range": [17.4, 14.4, 12.3], "range_without_RPBE": [2.3, 1.9, 1.6]}}}, "in_rev-vdW-DF2": {"apart": {"SiCl4*": "it lies clear of the slab", "Cl*": "Cl to 1 Si"}, "along_the_path": {"before": {"eV_against_the_top_on_the_structures_mesh": -1.78, "parting_Si2–Cl3_Å": 2.08, "bonded": "no bond to the slab"}, "top": {"eV_against_the_top_on_the_structures_mesh": 0.0, "parting_Si2–Cl3_Å": 2.21, "bonded": "Si to 1 Si; Cl to 1 Ta"}, "after": {"eV_against_the_top_on_the_structures_mesh": -1.33, "parting_Si2–Cl3_Å": 3.63, "bonded": "Si to 1 Si; Cl to 1 Si and 1 Ta"}}, "at_the_top": {"bonds_to_the_slab_Å": {"Si2–Si(s)": [2.61], "Cl3–Ta(s)": [3.03]}, "own_bonds_Å": {"Cl1–Si2": 2.08, "Si2–Cl3": 2.21, "Si2–Cl4": 2.08}, "bader_charge_e": -0.13, "bader_charges_e": {"Cl1": -0.68, "Si2": 2.54, "Cl3": -0.62, "Cl4": -0.69, "Cl5": -0.68}, "work_function_eV": {"the_layer_alone": 6.14, "with_it": 6.35}, "wavenumbers_cm-1": "81i 28 33 50 87 109 140 147 207 211 222 306 453 488 548", "to_the_nearest_spectators_Å": ["Cl3–F(l) 2.71", "Cl3–F(l) 2.80", "Cl1–F(l) 3.00"], "structure_Å": "Cl1 0.00 0.00 1.94; Si2 -0.11 -2.05 2.23; Cl3 -1.52 -3.15 0.93; Cl4 -1.49 -2.12 3.80; Cl5 1.51 -2.95 3.16; Si(s) 1.31 -2.34 0.05; Ta(s) -0.58 -3.28 -1.94; F(l) -3.22 -5.10 0.11; F(l) -0.87 -1.36 -1.12; F(l) 1.72 -0.70 -0.41"}}, "notes": ["The two faces' tops are bound in unlike ways, so their difference includes a change of path.", "In RPBE the reactant lies above the free molecule at this structure, so barriers and rates from that state mean little there."], "doubts": ["Some of these results are doubtful; see the notes after them."], "notes_on_the_results": {"doubts": ["SiCl4*, with the layer, moves an atom of the slab by about 1.94 Å, so it doesn't simply lie on the face as that was cut.", "Cl*, with the layer, moves an atom of the slab by about 1.98 Å, so it doesn't simply lie on the face as that was cut.", "The top, with the layer, moves an atom of the slab by about 2.19 Å, so it doesn't simply lie on the face as that was cut."]}, "run_times": ["a search for a fragment's layers with the learned potential PET-MAD (123 atoms): 4,101 s on 16 vCPUs (AMD EPYC).", "anneals by molecular dynamics, and relaxations with a learned potential, and not DFT (111 atoms): 147 s on one shared H100.", "relaxations with a learned potential, and not DFT (111 atoms): 2 s on one shared H100.", "rev-vdW-DF2 relaxation of a slab in our DFT code, 5 runs (111 atoms): 88 to 230 s each on 16 vCPUs (AMD EPYC, Intel Xeon).", "rev-vdW-DF2 single point on a slab in our DFT code, with a search for lower electronic states, 6 runs (111 to 116 atoms): 43 to 1,077 s each on 16 vCPUs (AMD EPYC, Intel Xeon).", "a search for a fragment's poses with the learned potential PET-MAD (92 atoms): 596 s on 16 vCPUs (AMD EPYC).", "a search for a step's saddles with the learned potential PET-MAD, 3 runs (92 to 116 atoms): 1,840 to 3,692 s each on 16 vCPUs (AMD EPYC, Intel Xeon).", "a search for a fragment's poses among spectators with the learned potential PET-MAD (116 atoms): 1,518 s on 16 vCPUs (Intel Xeon).", "rev-vdW-DF2 search for a saddle and its ends in our DFT code, with the learned potential PET-MAD choosing the steps, 2 runs (116 atoms): 1,170 to 3,221 s each on 16 vCPUs (AMD EPYC, Intel Xeon).", "r²SCAN+rVV10 single point on a slab in our DFT code, with a search for lower electronic states, 3 runs (111 to 116 atoms): 222 to 655 s each on 16 vCPUs (AMD EPYC, Intel Xeon).", "optB88-vdW single point on a slab in our DFT code, with a search for lower electronic states, 3 runs (111 to 116 atoms): 70 to 299 s each on 16 vCPUs (AMD EPYC, Intel Xeon).", "RPBE single point on a slab in our DFT code, with a search for lower electronic states, 3 runs (111 to 116 atoms): 60 to 181 s each on 16 vCPUs (AMD EPYC, Intel Xeon).", "rev-vdW-DF2 force constants of an adsorbate by finite differences in our DFT code (116 atoms): 1,902 s on 16 vCPUs (Intel Xeon)."]}